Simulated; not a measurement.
{"formula": "Rh2PtGa3", "space_group": "P-3m1", "property": "Bader charges", "method": {"name": "r²SCAN, with Bader's analysis of the density", "program": "our DFT code", "known_error": "In our tests on over 100 crystals, our DFT code's and VASP's mean charges of an element differed by 0.01 e in the median, and by about 0.3 e at most, in perchlorates, where our DFT code's match a calculation with all the electrons."}, "notes": ["Sites are numbered by element in the order of the structure's list, and are given only where an element's atoms differ by 0.05 e or more.", "A Bader charge is not an oxidation state: in a salt it's usually smaller, and in an alloy it also counts how the atoms share the space.", "Our own script averages the atoms' charges, and gives any maximum of the density on a bond between two like atoms of a non-metal or metalloid to those atoms.", "Electrons between the atoms, as in an electride, count as an atom's unless the density has a maximum there.", "The values leave out spin–orbit coupling."], "caution": "The crystal's structure or ground state is in some doubt; see the notes after the results.", "structure": {"cell": {"a": 4.289, "c": 10.535}, "sites": [["Rh", "1a", 0, 0, 0], ["Rh", "1b", 0, 0, 0.5], ["Rh", "2d", "1/3", "2/3", 0.1645], ["Pt", "2d", "1/3", "2/3", 0.6689], ["Ga", "2c", 0, 0, 0.2462], ["Ga", "2d", "1/3", "2/3", 0.4169], ["Ga", "2d", "1/3", "2/3", 0.9203]], "relaxed_in": "r²SCAN", "starting_structure": "a calculated one from the Alexandria database"}, "values": {"mean_charges_e": {"Rh": -0.59, "Pt": -0.99, "Ga": 0.72}, "charges_of_unlike_sites_e": {"Rh1": -0.65, "Rh2": -0.54, "Rh3": -0.59, "Ga1": 0.73, "Ga2": 0.75, "Ga3": 0.69}, "mean_basin_volumes_Å3": {"Rh": 16.3, "Pt": 18.8, "Ga": 10.8}}, "ground_state": {"method": "r²SCAN", "program": "our DFT code", "energy_above_hull_meV_per_atom": 101, "magnetic_order": "ferromagnetic", "kind_of_order_is_decided_in_this_method": false}, "notes_on_the_results": {"notes": ["The remaining notes are on the crystal's structure and ground state.", "The magnetic order is undecided, since the lowest states are too close to rank with confidence. DFT often gives a metal weak moments that the real one lacks, so this one's may not be real."]}, "run_times": {"this_property": ["Our DFT code, r²SCAN single point with Bader charges (12 atoms, 576 k-points, spin-polarised): 64 s on 16 vCPUs (Intel Xeon)."]}}